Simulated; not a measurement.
{"formula": "ZrTiGa6", "space_group": "P4/mmm", "property": "electric field gradients and quadrupole couplings", "method": {"name": "r²SCAN", "program": "dft", "known_error": "In our tests on 74 crystals, 83 quadrupole couplings of various elements lay typically 10% from the measured ones, and within 25% four times in five, though small ones can be far off."}, "notes": ["The gradients are for atoms at rest. Vzz is the tensor's principal value of largest size. A coupling is the size of eQVzz/h, for the isotope's tabulated quadrupole moment Q (Stone, IAEA, INDC(NDS)-0833, 2021). A site's number counts its element's sites in the structure's order."], "caution": "Some of these results are doubtful; see the notes after them.", "values": {"sites": {"Zr": {"Vzz_1e21_V_per_m2": 0.93, "asymmetry": 0.0, "isotope": "91Zr", "quadrupole_coupling_size_MHz": 3.96, "highest_NQR_line_MHz": 1.19}, "Ti": {"Vzz_1e21_V_per_m2": -0.44, "asymmetry": 0.0, "isotope": "49Ti", "quadrupole_coupling_size_MHz": 2.61, "highest_NQR_line_MHz": 0.558}, "Ga1": {"Vzz_1e21_V_per_m2": 8.11, "asymmetry": 0.0, "Vzz_axis": "along c", "isotope": "69Ga", "quadrupole_coupling_size_MHz": 33.5, "highest_NQR_line_MHz": 16.8}, "Ga2": {"Vzz_1e21_V_per_m2": 5.49, "asymmetry": 0.0, "Vzz_axis": "along c", "isotope": "69Ga", "quadrupole_coupling_size_MHz": 22.7, "highest_NQR_line_MHz": 11.4}, "Ga3": {"Vzz_1e21_V_per_m2": 6.88, "asymmetry": 0.0, "Vzz_axis": "at right angles to c", "isotope": "69Ga", "quadrupole_coupling_size_MHz": 28.4, "highest_NQR_line_MHz": 14.2}}}, "structure": {"cell": {"a": 4.032, "c": 8.023}, "sites": [["Zr", "1a", 0, 0, 0], ["Ti", "1b", 0, 0, 0.5], ["Ga", "1c", 0.5, 0.5, 0], ["Ga", "1d", 0.5, 0.5, 0.5], ["Ga", "4i", 0, 0.5, 0.2597]], "relaxed_in": "r²SCAN", "starting_structure": "a calculated one from the Alexandria database"}, "ground_state": {"method": "r²SCAN", "program": "dft", "energy_above_hull_meV_per_atom": 62, "magnetic_order": "none"}, "notes_on_the_results": {"notes": ["By Löwdin's projections, Ga1's p orbital along the axis of Vzz holds 0.58 electrons, and the two across it 0.75 each on average; Ga2's p orbital along the axis of Vzz holds 0.63 electrons, and the two across it 0.77 each on average; Ga3's p orbital along the axis of Vzz holds 0.60 electrons, and the two across it 0.76 each on average. These counts move charge from anions to cations, so they compare only between sites with like neighbours, and to about 0.03 electron. In our tests an imbalance of under 0.2 electron followed the gradient poorly.", "At Zr and Ti, a coarser mesh of k-points may change the gradient by up to a quarter, or by 0.04 × 10²¹ V/m² where it is small."]}, "run_times": {"this_property": ["r²SCAN single point with electric field gradients (8 atoms, 2,800 k-points): 7 s on 16 vCPUs (AMD EPYC).", "r²SCAN single point with electric field gradients (8 atoms, 1,440 k-points): 42 s on 4 vCPUs (Intel Xeon).", "r²SCAN single point (8 atoms, 648 k-points): 31 s on 4 vCPUs (Intel Xeon).", "Together these used 6.7 vCPU-minutes."]}}